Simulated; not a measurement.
{"formula": "V0.25Lu0.75B2", "space_group": "P6/mmm", "property": "random alloy", "of": {"alloy": "V1-xLuxB2", "x": 0.75}, "method": {"name": "r²SCAN on a special quasirandom cell of 60 atoms, at 0 K and without the entropy of mixing", "program": "The DFT code, and icet 4.0 for the arrangement", "known_error": "We have no test on such alloys, and in our tests on eight alloys of two metals, the mixing energy missed the measured or fitted one by 17 meV per atom on average, and by 48 in Cu–Au."}, "notes": ["Neither end member was found to have moments, and the cell was calculated without spin.", "The distances are means over each shared site's 12 nearest atoms.", "The formation energy is relative to hcp Lu (ferromagnetic in r²SCAN, unlike the real metal; the moments lower that metal by about 25 meV per Lu atom), bcc V and α-rhombohedral B."], "values": {"mixing_energy_meV_per_atom": 38.7, "interaction_parameter_eV_per_shared_site": 0.62, "formation_energy_eV_per_atom": -0.731, "density_g_per_cm3": 8.98, "volume_Å3_per_atom": 10.21, "volume_above_vegards_law_percent": 0.0, "mean_nearest_neighbour_distances_Å": {"V–B": 2.5, "Lu–B": 2.56}}, "structure": {"cell": {"a": 3.155, "c": 3.551}, "sites": [[{"V": 0.25, "Lu": 0.75}, "1a", 0, 0, 0], ["B", "2d", "1/3", "2/3", 0.5]], "relaxed_in": "r²SCAN", "starting_structure": "one between the relaxed VB2 and LuB2, both begun in the structure of VB2, which is a measured one from the Crystallography Open Database"}, "ground_state": {"method": "r²SCAN", "program": "dft", "energy_above_hull_meV_per_atom": 54}, "notes_on_the_results": {"notes": ["Among measured and predicted phases the hull is of LuB2 (P6/mmm) and LuVB4 (Pbam), and lies 15 meV per atom below the end members in this structure, from which the mixing energy is taken.", "The mixing energy takes the end members on the cell's own k-points, and would be 38.9 meV per atom with them on their usual meshes. In our tests on small cells of metals, the k-points left errors of up to 4 meV per atom in the mixing energy.", "The structure is the supercell's average, in VB2's symmetry, and the atoms lie up to 0.12 Å from its sites. A learned potential took the relaxation's first steps, and DFT finished it."]}, "run_times": {"this_property": ["r²SCAN single point, 9 runs: from 3 s (3 atoms, 8×8×8 k-mesh, spin-polarised) to 17 s (3 atoms, 3,600 k-points) on 4 vCPUs, summing to 50 s.", "r²SCAN relaxation, 2 runs (3 atoms): 6 s (1,764 k-points, 6 steps) and 13 s (22×22×22 k-mesh, 5 steps) on 4 vCPUs (Intel Xeon).", "r²SCAN single point with band energies (3 atoms, 13×13×13 k-mesh, bands at 632 k-points): 5 s on 4 vCPUs (AMD EPYC).", "The learned potential PET-MAD, first guess at the structure, which DFT may not use (3 atoms): 12 s on 4 vCPUs (AMD EPYC).", "r²SCAN single point, 5 runs (3 atoms): from 5 s to 6 s (both of those: 1,210 k-points, spin-polarised, light settings) on 4 vCPUs, summing to 28 s.", "r²SCAN single point, 2 runs: 13 s (3 atoms, 3,600 k-points) and 3.2 min (60 atoms, 180 k-points) on 16 vCPUs (AMD EPYC).", "r²SCAN relaxation, 3 runs (3 atoms): from 4 s (648 k-points, 2 steps) to 7 s (8×8×8 k-mesh, 6 steps) on 4 vCPUs (AMD EPYC), summing to 18 s.", "r²SCAN relaxation, 2 runs (4 steps): 8 s (3 atoms, 7,938 k-points) and 1.8 min (60 atoms, 4×4×4 k-mesh) on 16 vCPUs (AMD EPYC).", "r²SCAN single point with band energies (3 atoms, 1,584 k-points, bands at 448 k-points): 6 s on 4 vCPUs (AMD EPYC).", "The learned potential PET-MAD, relaxations of the shaken end members, with the choice of their supercell (60 atoms): 56 s on 4 vCPUs (AMD EPYC).", "icet and the learned potential PET-MAD, search for a special quasirandom structure, and its relaxation to start DFT from (60 atoms): 1.9 min on 4 vCPUs (AMD EPYC).", "Together these used 1.8 vCPU-hours.", "Its runs, timed or not, include those on its pure end members."]}}